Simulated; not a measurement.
{"formula": "CsLiCdBr4", "space_group": "P2_1/m", "property": "refractive index and optical absorption", "method": {"name": "r²SCAN+rVV10 by independent particles, moved to HSE06's gap, without excitons, local fields, phonons or spin–orbit coupling", "program": "dft", "known_error": "In our tests on 54 crystals with direct gaps over 1.2 eV, it missed the refractive index measured below the gap by 3% on average, while Abbe numbers were about a quarter too high, and absorption near the edge was often only half the measured."}, "notes": ["The onsets rest on HSE06's gap, which is too narrow in such halides, and leave out excitons, which lower a real edge and so take back part of that error. In our tests on five, that gap lay from 1.5 eV under the measured edge of absorption to 0.3 above it.", "The remaining notes are on the crystal's structure and ground state.", "The gap of a halide in r²SCAN+rVV10 is typically 25 to 35% too narrow, by our tests."], "caution": "Some of these results are doubtful; see the notes after them.", "structure": {"cell": {"a": 6.555, "b": 7.527, "c": 9.377, "beta": 103.91}, "sites": [["Cs", "2e", 0.234, 0.25, 0.072], ["Li", "2e", 0.3328, 0.25, 0.6763], ["Cd", "2e", 0.823, 0.25, 0.6301], ["Br", "2e", 0.4627, 0.25, 0.4486], ["Br", "2e", 0.6653, 0.25, 0.879], ["Br", "4f", 0.0993, -0.005, 0.7119]], "relaxed_in": "r²SCAN+rVV10", "starting_structure": "a calculated one from the Alexandria database"}, "values": {"refractive_index_at_long_wavelengths": 1.79, "electronic_permittivity": 3.2, "refractive_index_at_589_nm": 1.83, "refractive_index_at_589_nm_by_polarisation": {"at 21° from c": 1.8, "along b": 1.81, "at 35° from a": 1.87}, "birefringence_at_long_wavelengths": 0.059, "birefringence_at_589_nm": 0.067, "abbe_number": 29, "onset_of_direct_absorption_at_1_per_μm_eV": 4.26, "onset_above_band_gap_eV": 0.07, "onset_of_direct_absorption_at_10_per_μm_eV": 5.02, "direct_absorption_at_589_nm_per_μm": 0, "efficiency_of_an_ideal_solar_cell_0.5_μm_thick_by_direct_absorption_percent": 0.0}, "ground_state": {"method": "r²SCAN+rVV10", "program": "dft", "energy_above_hull_meV_per_atom": 61, "magnetic_order": "none"}, "notes_on_the_results": {"notes": ["Every transition is moved up by 0.70 eV, which makes the least direct gap 4.20 eV, as in HSE06. That is also its band gap, to within 0.02 eV.", "The transition across r²SCAN+rVV10's least direct gap, at Γ, is allowed: its Kane energy 2|p|²/m is 1.64 eV, as a mean over polarisations.", "Some polarisation reaches 1 per μm at 4.21 eV, and at 4.79 eV all of them do, a spread of 0.59 eV. The first polarisation lies along b and the last perpendicular to the bc plane, 90° apart.", "Up to 11 eV, the mean ε₂, smoothed by 0.1 eV, has peaks of 1.8 at 5.7 eV, 4.7 at 7.4 eV and 4.1 at 9.5 eV.", "Spin–orbit coupling, which is left out, narrows the band gap by 0.06 eV, and may move the onsets by as much."]}, "run_times": {"this_property": ["HSE06 single point with band energies (14 atoms, 12 k-points, bands at 3 k-points): 25 s on 16 vCPUs (Intel Xeon).", "r²SCAN+rVV10 single point with independent-particle optics (14 atoms, 40 k-points, 138 bands, k·p interpolation between the k-points): 2.3 min on 4 vCPUs (Intel Xeon).", "r²SCAN+rVV10 single point with independent-particle optics (14 atoms, 40 k-points, 1 k-point for the optics, 33 empty bands): 59 s on 4 vCPUs (Intel Xeon).", "Together these used 20 vCPU-minutes."]}}